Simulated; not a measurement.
{"formula": "HfFeCoB2", "space_group": "I-4m2", "property": "magnetic ordering temperature, exchange couplings and magnons", "method": {"name": "r²SCAN linear response, with a classical Monte Carlo", "program": "The DFT code and UppASD 6.0.2"}, "notes": ["These values belong to the calculated collinear order, which may well not be the real one, and another order would have others.", "The spins are turned slightly, with all the electrons free to relax, and the energy is mapped on E = −Σ J e·e over pairs of unit vectors, so a positive J favours parallel spins.", "The model leaves out anisotropy, which can hold a collinear order against a small gain.", "The Curie–Weiss temperature is much rougher than an ordering temperature, and can have the wrong sign where couplings compete.", "A coupling's neighbours are the number of such pairs that an atom of its first site has, on average.", "The values leave out spin–orbit coupling.", "The remaining notes are on the crystal's structure and ground state.", "r²SCAN puts the magnetic metals Cr, Fe and Co too low in energy beside many of their compounds, so one that has been made can seem unstable, most of all where that element is among its competing phases.", "r²SCAN can give a metal moments that are too large, or that the real one lacks, and can choose the wrong order."], "caution": "Some of these results are doubtful; see the notes after them.", "structure": {"cell": {"a": 3.378, "c": 9.034}, "sites": [["Hf", "2a", 0, 0, 0], ["Fe", "2c", 0, 0.5, 0.25], ["Co", "2d", 0, 0.5, 0.75], ["B", "4e", 0, 0, 0.4007]], "relaxed_in": "r²SCAN", "starting_structure": "a calculated one from the Alexandria database"}, "values": {"curie_temperature_K": null, "mean_field_temperature_K": null, "curie_weiss_temperature_K": 182, "model_keeps_the_order": false, "magnon_bandwidth_meV": null, "mean_spins_with_what_they_induce_μB": {"Fe": 2.23, "Co": 0.85}, "chief_couplings": [{"pair": "Fe–Co", "distance_Å": 2.39, "neighbours": 4, "J_meV": 46.8}, {"pair": "Fe–Co", "distance_Å": 5.34, "neighbours": 8, "J_meV": 1.8}, {"pair": "Fe–Co", "distance_Å": 5.64, "neighbours": 8, "J_meV": 4.7}, {"pair": "Fe–Fe", "distance_Å": 3.38, "neighbours": 4, "J_meV": -3.3}, {"pair": "Fe–Fe", "distance_Å": 4.78, "neighbours": 4, "J_meV": -14.7}, {"pair": "Fe–Fe", "distance_Å": 5.11, "neighbours": 8, "J_meV": -5.1}, {"pair": "Fe–Fe", "distance_Å": 6.76, "neighbours": 4, "J_meV": -4.8}, {"pair": "Co–Co", "distance_Å": 3.38, "neighbours": 4, "J_meV": -6.0}]}, "ground_state": {"method": "r²SCAN", "program": "dft", "energy_above_hull_meV_per_atom": 177, "magnetic_order": "ferromagnetic", "kind_of_order_is_decided_in_this_method": false}, "notes_on_the_results": {"notes": ["In this calculation it is a metal.", "All of one atom's couplings add up to: Fe +117, Co +179 meV. The model fades them out between 12 and 24 Å, and each sum is of the faded ones, though the chief couplings are given whole.", "Cooled in UppASD, the model ends in another collinear order, 6.9 meV per spin below this order. That gain is 8.6% of the cooled state's energy. In that state the Fe–Fe pairs at 5.11 Å that are parallel in this order have a mean cosine of −1.00, and the Fe–Co pairs at 5.64 Å that are parallel in this order have a mean cosine of −1.00.", "In a classical Monte Carlo (UppASD) the cooled state orders at 380 K, against 626 K in mean field. Since that state isn't the collinear order that was calculated, neither of its temperatures is given as a value. Couplings from small turns may not hold so far from the calculated order, so they suggest only that turning some spins would lower it. Pairs with the small moments of Co carry 76% of the couplings. Such moments change their size as they turn, which the model leaves out, so the temperatures are rough.", "The response is on a k-mesh of 1,728 points, with a smearing of 0.1 eV.", "A metal's distant couplings converge slowly. In our test on 142 metals of up to 16 atoms, by the force theorem, a k-mesh 1.5 times as fine, with the couplings faded out by 36 Å, changed the mean-field temperature by a median 1%. It changed those stiffnesses and magnon speeds that we would give as values by a median 3%, and one in ten by over 14%, and it reversed the order's stability against small turns in 9 of the metals.", "The remaining notes are on the crystal's structure and ground state.", "The magnetic order is undecided, since the lowest states are too close to rank with confidence."]}, "run_times": {"this_property": ["r²SCAN single point (5 atoms, 256 k-points, spin-polarised, light settings): 8 s on 4 vCPUs (AMD EPYC).", "r²SCAN single point with exchange couplings (5 atoms, 1,728 k-points, spin-polarised): 14 min on 4 vCPUs (Intel Xeon).", "UppASD, classical Heisenberg Monte Carlo temperature scan with the model's ground state (2 spins and 2,262 couplings per cell, supercells of some thousands of spins): 9.3 min on 4 vCPUs (AMD EPYC).", "Together these used 95 vCPU-minutes."]}}